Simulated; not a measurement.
{"formula": "Ni2Pt2Cu", "space_group": "Immm", "property": "relaxed structure and formation energy", "method": {"name": "r²SCAN", "program": "dft", "known_error": "On magnetic metals in our tests, it missed measured formation enthalpies by 0.08 eV per atom and volumes by 2% on average. Its competing phases and elements may have used any of our builds. Put on one zero, their energies agreed within 0.13 meV per atom in nine of ten, but about one magnetic run in fifty ended in another state."}, "notes": ["A learned potential took the relaxation's first steps, and DFT finished it. No distortion of lower symmetry was looked for, except any that an order of spins or orbitals brings, so the crystal may be unstable against one.", "The values with spin–orbit coupling rest on a further run, with no atom moved and the spins started along c. All the others leave it out.", "The hull is built from a list of measured and predicted phases of these elements, in the same method. Most of those were relaxed by a learned potential and then loosely by DFT, which in a few left the potential's cell as it was.", "In our tests the cohesive energies of 22 transition metals missed by 0.4 eV per atom on average, and a compound carries its elements' errors in proportion.", "The states at the Fermi level are averaged over about 0.1 eV.", "The formation energy is relative to ferromagnetic fcc Ni, fcc Pt and fcc Cu.", "Our list of phases has no other structure of this formula, so none was compared.", "r²SCAN can give a metal moments that are too large, or that the real one lacks, and can choose the wrong order."], "structure": {"cell": {"a": 2.717, "b": 3.535, "c": 13.323}, "sites": [["Ni", "4i", 0, 0, 0.2044], ["Pt", "4i", 0, 0, 0.3953], ["Cu", "2a", 0, 0, 0]], "relaxed_in": "r²SCAN", "before_relaxation": {"source": "a calculated one from the Alexandria database", "space_group": "Immm", "cell": {"a": 2.703, "b": 3.624, "c": 13.431}, "sites": [["Ni", "4i", 0, 0, 0.2042], ["Pt", "4i", 0, 0, 0.3954], ["Cu", "2a", 0, 0, 0]]}}, "values": {"formation_energy_eV_per_atom": -0.106, "energy_above_hull_meV_per_atom": 30, "cohesive_energy_eV_per_atom": 5.02, "band_gap_eV": 0.0, "states_at_fermi_level_per_eV_per_atom": 0.82, "unenhanced_sommerfeld_coefficient_mJ_per_K2_per_mol_of_atoms": 1.94, "density_g_per_cm3": 14.82, "volume_Å3_per_atom": 12.8, "magnetic_order": "ferromagnetic", "kind_of_order_is_decided_in_this_method": true, "net_moment_μB_per_formula_unit": 2.16, "formation_energy_with_spin_orbit_eV_per_atom": -0.098, "band_gap_with_spin_orbit_eV": 0.0, "states_at_fermi_level_with_spin_orbit_per_eV_per_atom": 0.87, "dimensions_of_bonding": 3, "is_polar": false, "nearest_neighbours_Å": {"Ni–Ni": 2.54, "Ni–Pt": 2.54, "Pt–Cu": 2.63}, "neighbours": {"Ni": "6 Ni (4 at 2.54 and 2 at 2.72 Å), 5 Pt (1 at 2.54 and 4 at 2.59 Å) and 1 Cu at 2.72 Å [cuboctahedron]", "Pt": "5 Ni (1 at 2.54 and 4 at 2.59 Å), 4 Cu at 2.63 Å and 3 Pt (2 at 2.72 and 1 at 2.79 Å) [cuboctahedron]", "Cu": "8 Pt at 2.63 Å, 2 Cu at 2.72 Å and 2 Ni at 2.72 Å [cuboctahedron]"}, "lowest_mixture_of_other_formulas": [{"formula": "PtCu", "space_group": "R-3m", "share_of_atoms": 0.4, "formation_energy_eV_per_atom": -0.184, "structure_is_from": "the Materials Project"}, {"formula": "Ni3Pt", "space_group": "Pm-3m", "share_of_atoms": 0.4, "formation_energy_eV_per_atom": -0.09, "structure_is_from": "the Materials Project"}, {"formula": "NiPt", "space_group": "P4/mmm", "share_of_atoms": 0.2, "formation_energy_eV_per_atom": -0.132, "structure_is_from": "the Materials Project"}], "energy_above_that_mixture_meV_per_atom": 30}, "run_times": {"relaxation_and_ground_state": ["The learned potential PET-OMat, first guess at the structure, which DFT may not use (5 atoms): 11 s on 4 vCPUs (Intel Xeon).", "r²SCAN single point, 9 runs: from 7 s (5 atoms, 200 k-points, spin-polarised) to 33 s (5 atoms, 1,620 k-points, spin-polarised) on 4 vCPUs (AMD EPYC), summing to 2.9 min.", "r²SCAN single point, 8 runs (spin-polarised): from 11 s (10 atoms, 400 k-points, light settings) to 29 s (20 atoms, 240 k-points, light settings) on 16 vCPUs (AMD EPYC), summing to 2.3 min.", "r²SCAN relaxation, 4 runs (spin-polarised): from 10 s (5 atoms, 560 k-points, 6 steps) to 22 s (10 atoms, 360 k-points, 5 steps) on 16 vCPUs (AMD EPYC), summing to 62 s.", "r²SCAN single point with band energies (5 atoms, 1,620 k-points, bands at 535 k-points, spin-polarised): 18 s on 16 vCPUs (AMD EPYC).", "r²SCAN single point with density of states (5 atoms, 384 k-points, 3,072-point k-mesh for the density of states, spin-polarised): 14 s on 16 vCPUs (AMD EPYC).", "r²SCAN+SOC single point with density of states (5 atoms, 384 k-points, 3,072-point k-mesh for the density of states): 35 s on 16 vCPUs (AMD EPYC).", "Together these used 83 vCPU-minutes."]}}